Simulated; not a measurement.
{"material": "amorphous Ca₅₀Si₅₀ oxynitride with 36% N", "family": "silicate glasses and oxynitrides", "design": {"base": "Si", "second": "Ca", "second_percent": 50, "third": null, "third_percent": 0, "fourth": null, "fourth_percent": 0, "nitrogen": 36}, "nominal_atomic_percent": {"Ca": 22.01, "N": 20.15, "O": 35.82, "Si": 22.01}, "method": "One cell of this glass, which learned potentials quenched from the melt and DFT then relaxed. One cell's values scatter about the glass's. Springs kept the hot anions from pairing. So fast a quench leaves more disorder than a real glass has, and the composition may really crystallise or unmix. VASP then calculated the cells in r²SCAN+rVV10 at one k-point, without spin. A cell counts as relaxed if no force is over 0.15 eV/Å. A learned potential proposes how the ions follow a strain or a field, and directions in which it slides are pinned. That can leave one cell's modulus a fifth too high. The moduli are Voigt's averages, an upper bound. Neighbours are counted within 1.32 times the cation's usual distance to its three nearest anions, and their means are over the cations. The mean bond length averages each kind of bond's median. The formation energy is from the elements' crystals and molecules, whose runs had their own cutoff and k-meshes, with no correction. The electrons' responses are plain r²SCAN's. The spectrum is of independent electrons on a finer mesh, with the empty bands raised by HSE06's shift. Tauc's line is fitted where α is 30,000 to 200,000 per cm, and no gap is given where it ends well below the cells' lowest transitions. The index is at 633 nm, from ε∞ in a finite field, with that spectrum's dispersion.", "check_against_measurements": {"summary": "Against measurements on dense films and bulk glasses of oxides and oxynitrides, this method's mean error, and its root-mean-square error in a change, were: density 1% low and 5% (45 cases); Young's modulus 18% low and 21% (29 cases); index 1% high and 3% (34 cases); dielectric constant κ 3% low and 37% (76 cases); Tauc gap 13% low and 23% (31 cases, and 1 with no value). Over amorphous materials of all sorts, they were 1% high and 2% for 50 bond lengths, and 1% high and 13% for 53 coordination numbers. No formation energy or thermal conductivity was compared.", "properties": {"density": {"bar": "met", "least_change_taken_as_resolved": "12%"}, "Young's modulus": {"bar": "missed, with an error in a change of 21% (23% among films), against a bar of 11% and 64% for predicting no change", "least_change_taken_as_resolved": "26%"}, "refractive index": {"bar": "missed, with an error in a change of 4.1% among films, against a bar of 3.5% and 19% for predicting no change", "least_change_taken_as_resolved": "7%"}, "dielectric constant κ": {"bar": "missed, with an error in a change of 37% (45% among films), against a bar of 15% and 90% for predicting no change", "least_change_taken_as_resolved": "57%"}, "Tauc gap": {"bar": "missed, with an error in a change of 23%, against a bar of 9% and 39% for predicting no change", "least_change_taken_as_resolved": "26%"}, "mean bond length": {"bar": "missed, with an error in a change of 2.7% among films, against a bar of 2% and 22% for predicting no change", "least_change_taken_as_resolved": "4%"}, "mean coordination number": {"bar": "missed, with an error in a change of 13% (15% among films), against a bar of 10% and 69% for predicting no change", "least_change_taken_as_resolved": "17%"}}}, "atoms_in_the_cell": {"Ca": 22, "N": 20, "O": 36, "Si": 22}, "density_g_per_cm3": 2.878, "youngs_modulus_gpa": 88.288, "mean_coordination": 4.977, "mean_bond_length_angstrom": 2.124, "formation_energy_ev_per_atom": -2.535, "static_dielectric_constant": 9.581, "refractive_index": 1.795, "tauc_gap_ev": 4.738, "bulk_modulus_gpa": 84.402, "shear_modulus_gpa": 33.3, "electronic_dielectric_constant": 3.139, "hse06_gap_between_levels_at_gamma_ev": 3.892, "failures": [], "structure_from_the_learned_potential": {"cubic_cell_side_angstrom": 11.098, "positions_angstrom": {"Ca": [[7.348, 10.553, 1.143], [9.005, 5.413, 0.436], [3.829, 5.387, 8.771], [0.811, 2.926, 9.734], [6.252, 8.054, 3.874], [9.96, 5.494, 4.773], [9.503, 6.905, 8.316], [8.223, 2.678, 3.453], [1.426, 2.473, 6.321], [1.093, 5.911, 10.875], [0.509, 9.439, 6.351], [4.175, 7.256, 0.82], [7.177, 4.899, 6.486], [4.367, 10.375, 5.963], [3.958, 5.093, 3.454], [9.384, 1.468, 6.716], [10.324, 10.145, 9.4], [9.673, 8.532, 3.018], [5.52, 3.865, 0.517], [1.647, 8.224, 3.444], [1.264, 0.601, 0.93], [3.447, 1.807, 3.757]], "N": [[0.843, 1.509, 3.266], [5.396, 2.55, 9.78], [9.378, 0.787, 4.473], [6.031, 9.45, 7.913], [4.914, 7.881, 5.829], [7.589, 7.431, 6.522], [2.567, 6.473, 4.574], [0.669, 4.772, 6.102], [3.71, 9.598, 9.902], [1.044, 3.291, 1.147], [2.847, 1.198, 10.188], [6.921, 0.021, 5.815], [7.157, 0.977, 8.101], [8.132, 9.277, 4.435], [4.806, 1.737, 6.145], [5.702, 11.013, 10.325], [8.935, 9.76, 7.308], [3.041, 2.998, 8.01], [3.083, 3.939, 10.531], [3.168, 3.827, 5.343]], "O": [[0.494, 0.524, 5.859], [7.912, 6.338, 9.782], [9.35, 5.033, 7.048], [6.152, 8.315, 10.383], [0.221, 7.526, 1.688], [10.107, 7.804, 5.587], [0.216, 9.949, 3.845], [3.206, 8.758, 2.131], [9.695, 9.546, 0.856], [0.18, 5.195, 8.881], [2.528, 7.312, 10.047], [4.05, 10.717, 3.783], [7.522, 2.672, 5.944], [10.518, 1.049, 10.338], [5.193, 4.366, 7.135], [7.184, 0.526, 3.08], [10.806, 2.857, 7.715], [5.678, 9.338, 2.059], [10.464, 7.606, 10.303], [10.275, 3.859, 3.253], [3.801, 3.231, 2.059], [1.18, 9.267, 8.518], [8.394, 6.679, 2.432], [5.409, 5.845, 10.625], [9.769, 1.948, 1.574], [7.847, 1.4, 10.79], [7.432, 4.287, 1.714], [2.733, 5.524, 1.508], [5.681, 6.841, 8.306], [2.516, 8.896, 5.749], [3.764, 0.024, 1.236], [9.555, 3.518, 10.527], [2.837, 6.324, 6.981], [5.78, 6.146, 2.677], [7.637, 4.946, 4.262], [1.103, 9.441, 11.037]], "Si": [[6.06, 7.863, 7.052], [9.403, 2.031, 11.054], [4.223, 9.981, 2.367], [2.636, 3.915, 1.073], [7.937, 10.973, 4.377], [3.947, 0.064, 10.676], [3.66, 2.596, 9.565], [6.515, 1.336, 9.675], [3.273, 7.459, 5.807], [7.354, 10.486, 7.382], [6.396, 6.777, 9.795], [5.409, 9.515, 9.523], [2.226, 5.244, 5.747], [10.828, 4.49, 7.478], [4.129, 3.233, 6.692], [11.032, 0.424, 4.272], [10.884, 8.498, 0.481], [7.296, 5.519, 2.787], [6.445, 1.574, 6.446], [8.681, 8.58, 5.914], [2.142, 8.853, 9.751], [0.01, 2.764, 2.407]]}}, "structure_relaxed_by_dft": {"cubic_cell_side_angstrom": 11.077, "positions_angstrom": {"Ca": [[7.34, 10.541, 1.152], [8.994, 5.42, 0.41], [3.83, 5.385, 8.762], [0.814, 2.92, 9.713], [6.259, 8.023, 3.87], [9.943, 5.495, 4.767], [9.525, 6.894, 8.285], [8.217, 2.688, 3.442], [1.427, 2.461, 6.305], [1.106, 5.887, 10.861], [0.5, 9.422, 6.334], [4.187, 7.213, 0.838], [7.16, 4.894, 6.472], [4.354, 10.353, 5.954], [3.943, 5.08, 3.454], [9.357, 1.463, 6.698], [10.31, 10.133, 9.388], [9.652, 8.519, 2.998], [5.512, 3.835, 0.543], [1.634, 8.205, 3.446], [1.247, 0.599, 0.938], [3.4, 1.795, 3.761]], "N": [[0.845, 1.52, 3.271], [5.377, 2.552, 9.761], [9.359, 0.805, 4.472], [6.024, 9.424, 7.896], [4.907, 7.86, 5.814], [7.578, 7.414, 6.488], [2.557, 6.461, 4.572], [0.662, 4.759, 6.093], [3.69, 9.592, 9.853], [1.042, 3.279, 1.14], [2.827, 1.206, 10.171], [6.899, 0.032, 5.798], [7.135, 0.975, 8.088], [8.121, 9.279, 4.413], [4.772, 1.728, 6.157], [5.684, 10.996, 10.303], [8.923, 9.747, 7.273], [3.019, 3.025, 8.007], [3.08, 3.943, 10.521], [3.155, 3.818, 5.336]], "O": [[0.498, 0.52, 5.849], [7.92, 6.357, 9.745], [9.326, 5.015, 7.032], [6.128, 8.294, 10.373], [0.229, 7.515, 1.697], [10.094, 7.789, 5.562], [0.21, 9.94, 3.817], [3.221, 8.702, 2.158], [9.684, 9.53, 0.818], [0.179, 5.176, 8.865], [2.549, 7.277, 10.023], [4.039, 10.699, 3.783], [7.491, 2.675, 5.929], [10.504, 1.05, 10.328], [5.182, 4.362, 7.116], [7.162, 0.563, 3.065], [10.789, 2.837, 7.698], [5.686, 9.325, 2.069], [10.473, 7.552, 10.29], [10.255, 3.866, 3.251], [3.793, 3.206, 2.068], [1.161, 9.22, 8.496], [8.364, 6.681, 2.415], [5.426, 5.81, 10.615], [9.753, 1.947, 1.58], [7.835, 1.399, 10.771], [7.433, 4.275, 1.699], [2.727, 5.507, 1.526], [5.672, 6.823, 8.29], [2.513, 8.889, 5.74], [3.734, 11.071, 1.23], [9.538, 3.52, 10.51], [2.827, 6.315, 6.98], [5.754, 6.128, 2.652], [7.606, 4.945, 4.247], [1.121, 9.41, 11.011]], "Si": [[6.054, 7.845, 7.035], [9.384, 2.031, 11.039], [4.218, 9.949, 2.37], [2.63, 3.899, 1.079], [7.915, 10.974, 4.362], [3.927, 0.069, 10.649], [3.645, 2.602, 9.555], [6.496, 1.338, 9.66], [3.265, 7.446, 5.8], [7.339, 10.469, 7.361], [6.392, 6.761, 9.777], [5.389, 9.497, 9.502], [2.216, 5.235, 5.742], [10.803, 4.469, 7.464], [4.109, 3.232, 6.686], [11.006, 0.433, 4.263], [10.879, 8.473, 0.473], [7.276, 5.511, 2.764], [6.417, 1.575, 6.442], [8.665, 8.571, 5.888], [2.146, 8.818, 9.72], [0.016, 2.769, 2.405]]}}, "run_times": ["melt and quench on the learned potential PET-MAD-S 1.6 (with VASP's single points, to correct its pressure), 6 runs (97 to 100 atoms): 3,757 to 4,689 s each on 4 vCPUs (Intel Xeon).", "r²SCAN+rVV10 relaxation in VASP, 6 runs (97 to 100 atoms): 319 to 2,034 s each on 16 vCPUs (AMD EPYC, Intel Xeon).", "r²SCAN response to a field in VASP, 4 runs (100 atoms): 1,502 to 2,848 s each on 16 vCPUs (AMD EPYC).", "r²SCAN+rVV10 force constants in VASP, 4 runs (100 atoms): 782 to 982 s each on 16 vCPUs (AMD EPYC).", "r²SCAN+rVV10 elastic constants in VASP, 6 runs (97 to 100 atoms): 698 to 1,500 s each on 16 vCPUs (AMD EPYC, Intel Xeon).", "HSE06 levels in VASP, 4 runs (100 atoms): 209 to 458 s each on 16 vCPUs (AMD EPYC, Intel Xeon).", "r²SCAN optical spectrum in VASP, 4 runs (100 atoms): 494 to 631 s each on 16 vCPUs (AMD EPYC)."]}